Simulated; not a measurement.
{"material": "amorphous SiO₂/largely crystalline HfO₂ with an oxide layer of 75% P and 25% Ga", "family": "dipole layers between amorphous silica and largely crystalline hafnia", "design": {"dopant": "P", "codopant": "Ga", "share": 25}, "added_cations_1e14_per_cm2": {"Ga": 1.81, "P": 5.44}, "method": "Learned potentials made this structure. NEP89 quenched the two films, and PET-MAD relaxed them, and then, with every mass set to 25 u, melted the middle of the stack at 5000 K, held it at 3200 K for 4.5 ps, cooled it to 1400 K in 9 ps and then to 100 K, and relaxed it. r²SCAN at 500 eV (PAW, Γ point, dipole correction) then relaxed it for up to 12 steps, towards 0.12 eV/Å. Atoms tagged 0 stayed where the potentials put them, and those tagged 2 moved as one body. The undoped stacks' and crystalline oxides' values were calculated beforehand in the DFT code, with the same PAW files. A threshold shift is the vacuum step of a blank, which is the same stack with a layer of HfO₂, less this stack's. In trials with P alone, no chain of bonds joined the silica to the hafnia in 3 of 16 cells. The shift of such a cell is that of two separate faces with the oxide between them, and not of a bonded gate stack.", "check_against_measurements": "This method missed its check: for six elements, differences between mean shifts were 0.32 V off, where 0.25 was allowed and predicting no change gives 0.44. That supports a large change's direction, and not its size. The other quantities are unchecked. No measured shift was compared for Ga. No measured shift was compared for P.", "limits": "There is no silicon channel, gate metal or fixed charge, and the layer was put at the interface by hand. The potentials have no explicit long-range electrostatics. PET-MAD's energies favour large dipoles more than r²SCAN's do, so it probably exaggerates differences between layers. The slab's free faces can set its gap. The melt's height is fixed by an assumed volume for each oxide, which the added thickness mostly repeats.", "note": "This is one small glass. Its step scatters from glass to glass by 0.6 to 1.2 V, depending on the layer, so only the mean of many is a prediction. A state's shares are as the DFT code divides it among the atoms, and another division would give other shares.", "zero_of_the_shifts": "The blank only adds HfO₂ to HfO₂, which should shift nothing, yet its vacuum step lies 0.26 ± 0.05 V from that of the stack with no layer, for an unknown cause. So the zero of these shifts is unsure by about that much, and those from the blank were mostly more negative than the measured ones.", "threshold_shift_of_all_cells_V": {"mean": -0.287, "standard_error": 0.1, "cells": 124, "mean_from_the_stack_with_no_layer": -0.021}, "r2SCAN": {"vacuum_step_hafnia_less_silica_eV": 1.292, "slab_gap_eV": 2.993, "highest_filled_state_shares": {"O": 0.96, "Si": 0.0, "Hf": 0.04, "Ga": 0.0, "P": 0.0}, "lowest_empty_state_shares": {"O": 0.71, "Si": 0.27, "Hf": 0.0, "Ga": 0.01, "P": 0.01}, "threshold_shift_V": -2.88, "largest_force_left_eV_per_angstrom": 0.188, "dopants": {"Ga": {"effective_coordination_number": 3.89, "oxygen_bond_angstrom": 1.838, "share_of_its_oxygens_on_Si": 0.29, "share_of_its_oxygens_on_Hf": 0.29}, "P": {"effective_coordination_number": 3.91, "oxygen_bond_angstrom": 1.537, "share_of_its_oxygens_on_Si": 0.22, "share_of_its_oxygens_on_Hf": 0.57}}, "Si_O_Si_bridges": 44, "oxygens_on_one_Si": 8, "O_O_bonds": 0}, "structure_from_the_learned_potentials": {"cell_angstrom": [10.5, 10.5, 30.0], "elements": "O Si O O Si O O O O O O O Si Si O O Si Si O O Si O O O O O O Si Si O Si Si O Si Si Si O Si O O O Si Si O O O O O Si Si O O Si Si O O O O O O Si O O O O Si O O O O Si O O O O Hf O O Hf O O O O O O O Hf O O O O O O Hf O O O O Hf O O O Hf Hf O O Hf Hf O O O O O O O O Hf O Hf O Hf Hf O Hf O Hf O Hf O Hf Hf O Hf O O Hf O Hf Hf O O Hf O Hf O O O Ga Ga P O P P O P O P P O O O O O O O O O O O O", "tags": "11101010001001110000010010011111101100010101111100010010000101001011001012222211221111222121212211221211112221111112122212222121211121212221121111111111111111111111111111", "positions_angstrom": [[2.478, 3.419, 10.105], [1.753, 7.828, 11.851], [0.272, 1.828, 10.319], [10.174, 3.996, 5.264], [5.292, 1.576, 11.855], [6.128, 1.006, 5.742], [5.696, 1.417, 10.299], [4.032, 7.667, 8.365], [0.287, 7.834, 7.58], [8.171, 8.088, 7.929], [4.394, 2.818, 12.249], [9.475, 1.37, 5.655], [5.433, 10.312, 6.636], [3.681, 4.336, 9.543], [9.603, 8.537, 9.962], [9.2, 0.065, 11.544], [9.619, 8.668, 8.329], [2.504, 10.096, 6.897], [2.319, 4.42, 5.642], [2.261, 8.677, 6.095], [0.765, 8.012, 6.035], [6.647, 6.614, 9.969], [1.303, 0.606, 6.524], [10.314, 9.224, 5.424], [8.33, 8.317, 12.442], [5.412, 8.695, 6.318], [7.575, 3.194, 5.566], [1.384, 4.94, 13.152], [4.397, 9.185, 12.006], [3.805, 5.866, 10.193], [7.012, 8.032, 13.313], [9.246, 1.396, 10.661], [10.374, 4.279, 9.829], [4.936, 7.294, 7.061], [5.422, 5.663, 10.468], [0.934, 3.316, 10.596], [6.409, 2.52, 7.868], [6.594, 1.3, 8.929], [6.242, 6.45, 7.508], [5.316, 4.127, 9.886], [8.523, 5.543, 8.488], [9.516, 8.989, 11.531], [10.264, 0.127, 6.308], [8.14, 1.309, 9.49], [0.963, 3.715, 12.149], [3.05, 8.5, 12.595], [7.077, 6.424, 13.758], [5.689, 8.327, 12.471], [9.132, 2.937, 5.972], [0.816, 5.0, 5.896], [6.099, 10.469, 8.119], [2.018, 7.943, 10.244], [6.217, 2.586, 6.243], [9.75, 4.507, 8.361], [1.412, 6.327, 12.303], [9.269, 3.171, 7.576], [0.504, 5.069, 7.494], [4.152, 6.164, 6.184], [0.719, 6.55, 5.332], [4.309, 9.181, 10.398], [3.755, 4.588, 6.415], [2.798, 4.752, 13.845], [2.544, 9.824, 8.49], [3.454, 4.271, 7.979], [0.434, 8.698, 12.213], [7.463, 6.754, 8.501], [7.376, 4.266, 12.539], [5.432, 5.662, 12.113], [3.888, 0.28, 6.495], [4.923, 3.544, 5.916], [3.197, 8.621, 9.36], [9.679, 10.195, 7.771], [3.462, 2.752, 18.947], [2.802, 2.455, 22.716], [0.076, 2.447, 22.911], [4.206, 7.696, 23.206], [2.834, 0.698, 24.667], [8.086, 0.699, 24.668], [9.979, 3.682, 15.584], [4.2, 9.078, 18.807], [0.07, 5.943, 22.915], [8.08, 4.198, 24.682], [1.357, 5.129, 19.666], [8.936, 5.759, 18.67], [4.103, 6.067, 18.982], [8.796, 7.472, 16.803], [9.453, 4.194, 23.207], [2.83, 4.195, 24.677], [0.395, 0.692, 24.726], [6.86, 7.869, 19.817], [2.794, 5.941, 22.719], [4.822, 10.07, 15.347], [8.043, 5.941, 22.721], [7.964, 6.04, 20.628], [8.053, 2.457, 22.721], [0.077, 9.442, 22.908], [3.826, 4.118, 20.976], [1.808, 7.857, 20.263], [1.544, 2.446, 24.299], [8.083, 7.694, 24.672], [3.408, 2.237, 15.138], [5.642, 7.701, 24.736], [4.98, 4.152, 19.027], [2.75, 3.002, 17.074], [0.72, 3.736, 17.164], [9.297, 4.504, 20.957], [4.206, 4.198, 23.206], [6.795, 2.449, 24.303], [5.323, 9.446, 22.915], [9.578, 10.01, 15.168], [0.786, 2.499, 19.932], [9.092, 7.74, 21.116], [9.181, 9.517, 18.87], [1.609, 10.189, 15.118], [6.83, 8.759, 14.764], [0.392, 7.695, 24.731], [8.62, 9.55, 16.976], [5.646, 0.698, 24.729], [9.458, 7.692, 23.204], [5.639, 4.198, 24.735], [8.03, 9.402, 20.589], [4.212, 0.7, 23.203], [2.831, 7.694, 24.674], [6.79, 5.947, 24.307], [5.327, 2.45, 22.914], [10.465, 0.666, 19.404], [5.319, 5.949, 22.92], [3.149, 9.306, 20.472], [2.8, 9.445, 22.718], [10.31, 4.116, 19.29], [2.779, 6.182, 20.577], [1.745, 0.26, 20.068], [1.543, 9.442, 24.299], [9.457, 0.387, 21.052], [8.052, 9.445, 22.719], [2.723, 2.163, 20.656], [0.389, 4.193, 24.733], [9.463, 0.694, 23.201], [6.793, 9.446, 24.301], [4.016, 0.705, 21.108], [6.709, 1.789, 12.771], [1.539, 5.942, 24.303], [4.21, 7.658, 21.155], [5.341, 7.56, 18.499], [2.713, 1.047, 17.276], [0.226, 4.89, 14.291], [6.47, 2.734, 18.506], [3.238, 0.43, 15.702], [3.984, 3.426, 13.925], [8.241, 6.13, 17.311], [6.746, 6.189, 17.492], [6.316, 5.188, 13.267], [7.505, 1.635, 18.585], [5.6, 4.42, 14.317], [7.864, 2.792, 12.916], [8.642, 4.97, 16.364], [0.31, 0.313, 15.655], [5.653, 8.896, 15.877], [8.944, 2.244, 18.889], [0.245, 1.794, 15.258], [4.639, 0.219, 12.449], [0.079, 0.181, 17.199], [4.846, 7.686, 16.234], [7.766, 0.933, 17.217], [7.116, 0.579, 19.63], [6.403, 5.064, 20.115], [8.817, 2.58, 11.74], [6.536, 9.159, 17.118], [4.301, 4.16, 17.1], [8.454, 2.82, 14.271]]}, "structure_after_r2SCAN": {"cell_angstrom": [10.5, 10.5, 30.0], "elements": "O Si O O Si O O O O O O O Si Si O O Si Si O O Si O O O O O O Si Si O Si Si O Si Si Si O Si O O O Si Si O O O O O Si Si O O Si Si O O O O O O Si O O O O Si O O O O Si O O O O Hf O O Hf O O O O O O O Hf O O O O O O Hf O O O O Hf O O O Hf Hf O O Hf Hf O O O O O O O O Hf O Hf O Hf Hf O Hf O Hf O Hf O Hf Hf O Hf O O Hf O Hf Hf O O Hf O Hf O O O Ga Ga P O P P O P O P P O O O O O O O O O O O O", "tags": "11101010001001110000010010011111101100010101111100010010000101001011001012222211221111222121212211221211112221111112122212222121211121212221121111111111111111111111111111", "positions_angstrom": [[2.514, 3.376, 10.057], [1.831, 7.82, 11.832], [0.3, 1.813, 10.237], [10.174, 3.996, 5.264], [5.355, 1.57, 11.884], [6.128, 1.006, 5.742], [5.711, 1.428, 10.297], [4.032, 7.667, 8.365], [0.287, 7.834, 7.58], [8.171, 8.088, 7.929], [4.459, 2.792, 12.321], [9.475, 1.37, 5.655], [5.433, 10.312, 6.636], [3.709, 4.326, 9.548], [9.66, 8.538, 9.941], [9.262, 0.069, 11.505], [9.619, 8.668, 8.329], [2.504, 10.096, 6.897], [2.319, 4.42, 5.642], [2.261, 8.677, 6.095], [0.765, 8.012, 6.035], [6.655, 6.609, 9.959], [1.303, 0.606, 6.524], [10.314, 9.224, 5.424], [8.426, 8.275, 12.354], [5.412, 8.695, 6.318], [7.575, 3.194, 5.566], [1.504, 4.93, 13.063], [4.487, 9.166, 11.991], [3.83, 5.854, 10.197], [7.122, 8.068, 13.268], [9.276, 1.391, 10.615], [10.401, 4.27, 9.807], [4.936, 7.294, 7.061], [5.445, 5.648, 10.488], [0.967, 3.288, 10.555], [6.409, 2.52, 7.868], [6.594, 1.3, 8.929], [6.242, 6.45, 7.508], [5.346, 4.12, 9.875], [8.523, 5.543, 8.488], [9.606, 8.997, 11.515], [10.264, 0.127, 6.308], [8.148, 1.28, 9.456], [1.032, 3.692, 12.091], [3.154, 8.444, 12.559], [7.162, 6.463, 13.728], [5.8, 8.317, 12.395], [9.132, 2.937, 5.972], [0.816, 5.0, 5.896], [6.099, 10.469, 8.119], [2.063, 7.951, 10.222], [6.217, 2.586, 6.243], [9.75, 4.507, 8.361], [1.48, 6.306, 12.195], [9.269, 3.171, 7.576], [0.504, 5.069, 7.494], [4.152, 6.164, 6.184], [0.719, 6.55, 5.332], [4.358, 9.206, 10.376], [3.755, 4.588, 6.415], [2.952, 4.76, 13.674], [2.544, 9.824, 8.49], [3.454, 4.271, 7.979], [0.533, 8.723, 12.177], [7.463, 6.754, 8.501], [7.455, 4.291, 12.519], [5.492, 5.657, 12.117], [3.888, 0.28, 6.495], [4.923, 3.544, 5.916], [3.232, 8.642, 9.367], [9.679, 10.195, 7.771], [4.441, 2.568, 18.729], [3.627, 2.559, 22.427], [0.901, 2.551, 22.621], [5.031, 7.801, 22.917], [3.659, 0.802, 24.378], [8.911, 0.803, 24.378], [10.213, 3.64, 15.455], [4.76, 9.238, 18.568], [0.895, 6.048, 22.626], [8.905, 4.302, 24.392], [2.058, 5.213, 19.248], [9.507, 5.817, 18.379], [4.703, 6.145, 18.759], [9.192, 7.5, 16.525], [10.278, 4.298, 22.917], [3.655, 4.3, 24.387], [1.22, 0.796, 24.436], [7.637, 8.024, 19.687], [3.618, 6.045, 22.43], [5.158, 10.246, 15.516], [8.868, 6.046, 22.431], [8.666, 6.175, 20.382], [8.878, 2.562, 22.431], [0.902, 9.546, 22.618], [4.509, 4.208, 20.644], [2.472, 7.936, 20.141], [2.369, 2.55, 24.009], [8.908, 7.799, 24.382], [3.653, 2.306, 15.322], [6.466, 7.806, 24.447], [5.653, 4.266, 18.771], [3.088, 3.074, 17.27], [1.06, 3.824, 16.872], [10.043, 4.604, 20.677], [5.031, 4.302, 22.916], [7.62, 2.554, 24.014], [6.147, 9.55, 22.625], [9.979, 9.973, 14.82], [1.726, 2.65, 19.211], [9.908, 7.831, 20.825], [9.901, 9.575, 18.535], [2.038, 10.327, 14.836], [7.052, 8.934, 14.622], [1.216, 7.799, 24.442], [9.099, 9.596, 16.735], [6.471, 0.802, 24.439], [10.283, 7.797, 22.914], [6.464, 4.302, 24.446], [8.897, 9.534, 20.333], [5.037, 0.804, 22.913], [3.656, 7.799, 24.384], [7.615, 6.051, 24.017], [6.152, 2.554, 22.624], [11.29, 0.762, 18.941], [6.144, 6.054, 22.63], [3.773, 9.428, 20.268], [3.625, 9.549, 22.428], [10.944, 4.234, 18.976], [3.415, 6.241, 20.307], [2.383, 0.407, 20.057], [2.368, 9.546, 24.009], [10.299, 0.531, 20.664], [8.877, 9.549, 22.43], [3.504, 2.209, 20.4], [1.214, 4.298, 24.443], [10.288, 0.798, 22.912], [7.618, 9.551, 24.011], [4.786, 0.772, 20.839], [6.804, 1.791, 12.725], [2.364, 6.046, 24.013], [5.014, 7.762, 20.754], [5.932, 7.697, 18.642], [2.751, 1.049, 17.363], [0.355, 4.916, 14.183], [7.256, 2.934, 18.263], [3.506, 0.482, 15.838], [4.104, 3.445, 14.025], [8.654, 6.18, 17.099], [7.186, 6.283, 17.436], [6.406, 5.216, 13.268], [8.203, 1.755, 18.339], [5.724, 4.445, 14.332], [7.948, 2.808, 12.868], [8.889, 4.982, 16.155], [0.662, 0.367, 15.259], [5.996, 9.012, 15.89], [9.694, 2.31, 18.558], [0.506, 1.828, 14.822], [4.737, 0.189, 12.452], [0.45, 0.268, 16.793], [5.244, 7.764, 16.135], [8.333, 1.033, 16.961], [7.853, 0.713, 19.4], [7.041, 5.256, 19.918], [8.853, 2.611, 11.642], [7.024, 9.225, 17.025], [4.561, 4.285, 17.008], [8.579, 2.802, 14.194]]}, "run_times": ["melt and quench of 2 cells with the learned potential PET-MAD, 64 runs (170 atoms): 2,056 to 5,456 s each on 4 vCPUs (AMD EPYC, Intel Xeon).", "r²SCAN relaxation, 127 runs (170 atoms): 117 to 1,226 s each on 16 vCPUs (AMD EPYC, Intel Xeon).", "HSE06 single point, 4 runs (170 atoms): 515 to 1,251 s each on 16 vCPUs (AMD EPYC, Intel Xeon)."]}